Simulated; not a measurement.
{"formula": "CuAlS2", "space_group": "I-42d", "property": "relaxed structure and ground state", "method": {"name": "r²SCAN+D4", "program": "dft", "in_general": "The crystal is relaxed with density functional theory in a plane-wave PAW code, using r²SCAN+D4, with spin. That is r²SCAN, a meta-GGA functional, with the D4 correction for dispersion forces. DFT starts from a learned potential's guess (PET-MAD or PET-OMat) where that lies near the starting structure, and from the starting structure too where the guess goes far. A few collinear magnetic orders are tried wherever a moment survives, and the relaxation keeps the starting symmetry unless such an order lowers it. All this is at 0 K, for perfectly ordered crystals, without zero-point energy, spin–orbit coupling or a Hubbard U. D4 adds an attraction between pairs of atoms, whose strength goes by their elements, their numbers of neighbours and their estimated charges, and a term for triples. For many elements the pairs' strength can change abruptly with the number of neighbours, which put steps of up to 40 meV per atom in the energies of their measured crystals as we scaled the cells. Such steps turned up with Be, Na, Mg, K, Ca, Cr, Mn, Fe, Co, Ni, Rb, Sr, Tc, Ru, Pd, In, Sn, Cs, Ba, Eu, Re, Os, Tl and Pb, though seldom with some of them. Smaller ones, of up to about 7 meV per atom, also turned up with some of the other elements, most often Mo and W."}, "values": {"volume_Å3_per_atom": 18.15, "density_g_per_cm3": 3.54, "formation_energy_eV_per_atom": -0.972, "band_gap_eV": 2.27, "least_direct_gap_eV": 2.27, "magnetic_order": "none"}, "structure": {"cell": {"a": 5.274, "c": 10.44}, "sites": [["Cu", "4a", 0, 0, 0], ["Al", "4b", 0, 0, 0.5], ["S", "8d", 0.2564, 0.25, 0.125]], "relaxed_in": "r²SCAN+D4", "starting_structure": "a measured one from the Crystallography Open Database", "before_relaxation": {"space_group": "I-42d", "cell": {"a": 5.334, "c": 10.444}, "sites": [["Cu", "4a", 0, 0, 0], ["Al", "4b", 0, 0, 0.5], ["S", "8d", 0.268, 0.25, 0.125]]}}, "measured": ["Measured at an unlisted temperature: a = 5.334 Å and c = 10.444 Å (Brandt et al., Solid State Communications, 1973; COD 9009930). The relaxed volume is 2.3% smaller. In the measured cell, the relaxed fractional coordinates put every atom within 0.07 Å of its measured place."], "notes_on_the_results": {"notes": ["Relaxed CuAlS₂: space group I-42d, 8 atoms in the primitive cell, 18.15 Å³ per atom, 3.54 g/cm³", "Neighbours: Cu has 4 S at 2.30 Å [CuS₄ tetrahedron]. Al has 4 S at 2.26 Å [AlS₄ tetrahedron]. S has 2 Al at 2.26 Å and 2 Cu at 2.30 Å. The shortest Cu–Cu distance is 3.71 Å, Cu–Al 3.71 Å and Al–Al 3.71 Å.", "Formation energy: −0.972 eV per atom, from fcc Cu (space group Fm-3m), fcc Al (space group Fm-3m) and orthorhombic S₈ (space group Fddd).", "Magnetism: no moments survive from a start with parallel spins.", "Band gap (r²SCAN+D4): 2.27 eV, direct, at Γ."]}, "run_times": {"this_calculation": ["r²SCAN+D4 single point, 2 runs (8 atoms): 4 s (245 k-points) and 9 s (75 k-points, spin-polarised) on 4 vCPUs (AMD EPYC).", "r²SCAN+D4 relaxation (8 atoms, 75 k-points, 4 steps): 8 s on 4 vCPUs (AMD EPYC).", "r²SCAN+D4 single point with band energies, 2 runs (8 atoms, 75 k-points): 4 s (bands at 11 k-points) and 8 s (bands at 61 k-points) on 4 vCPUs (AMD EPYC).", "Together these used 2.2 vCPU-minutes."]}}